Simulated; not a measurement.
{"material": "amorphous SiO₂/largely crystalline HfO₂ with an oxide layer of 50% Dy and 50% Gd, at 3.6×10¹⁴ cations/cm²", "family": "thinner and thicker dipole layers between amorphous silica and largely crystalline hafnia", "design": {"dopant": "Dy", "codopant": "Gd", "share": 50, "cations": 4}, "added_cations_1e14_per_cm2": {"Dy": 1.81, "Gd": 1.81}, "method": "Learned potentials made this structure. NEP89 quenched the two films, and PET-MAD relaxed them, and then, with every mass set to 25 u, melted the middle of the stack at 5000 K, held it at 3200 K for 4.5 ps, cooled it to 1400 K in 9 ps and then to 100 K, and relaxed it. r²SCAN in VASP at 420 eV (PAW, Γ point, dipole correction) then relaxed it for up to 12 steps, towards 0.12 eV/Å. Atoms tagged 0 stayed where the potentials put them, and those tagged 2 moved as one body. A threshold shift is the vacuum step of a blank, which is the same stack with a layer of HfO₂, less this stack's. The learned potential is poor for open 4f shells, so it melted Y in place of Dy, and only the DFT relaxation tells the two apart. There Dy is trivalent, with its 4f electrons held in the core, so their levels are left out of the gap. The learned potential is poor for open 4f shells, so it melted Y in place of Gd, and only the DFT relaxation tells the two apart. There Gd is trivalent, with its 4f electrons held in the core, so their levels are left out of the gap. Our DFT code has no PAW file of Eu, Gd or Yb with 4f in the core, so VASP calculated these cells. The undoped ones are our DFT code's. The blank's layer has as many cations as this one. What HSE06 adds to the blank is taken from a blank with eight. No cell was tested for whether bonds still join the silica to the hafnia.", "check_against_measurements": "At this dose the method failed its check. With La, Al and Y, mean shifts from the blank were 0.165 V off, where predicting no shift gives 0.166, though the three came out in the measured order. From the stack with no layer, which wasn't the check's zero, they were 0.05 V off. The measured values were interpolated or scaled from other doses, and the other elements and quantities are unchecked at this one. Measured with Dy alone, in other stacks: about −0.25 V from a 1 nm cap, of which an unknown share reached the interface (Van Elshocht et al., Journal of Vacuum Science and Technology B 27, 209, 2009). Measured with Gd alone, in other stacks: about −0.35 V from a cap of unknown dose, though +0.11 V without the gate's silicon overlayer (Caraveo-Frescas et al., Applied Physics Letters, 2012).", "limits": "There is no silicon channel, gate metal or fixed charge, and the layer was put at the interface by hand. The potentials have no explicit long-range electrostatics. PET-MAD's energies favour large dipoles more than r²SCAN's do, so it probably exaggerates differences between layers. The slab's free faces can set its gap. The melt's height is fixed by an assumed volume for each oxide, which the added thickness mostly repeats.", "note": "This is one small glass. Its step scatters from glass to glass by 0.6 to 1.2 V, depending on the layer, so only the mean of many is a prediction. A state's shares are of its weight inside VASP's PAW spheres, and another division would give other shares.", "caution": "Some of these results are doubtful; see the notes after them.", "zero_of_the_shifts": "The blank only adds HfO₂ to HfO₂, which should shift nothing, yet its vacuum step lies 0.21 ± 0.05 V from that of the stack with no layer, for an unknown cause. So the zero of these shifts is unsure by about that much, and those from the blank were mostly more negative than the measured ones.", "threshold_shift_of_all_cells_V": {"mean": -0.305, "standard_error": 0.072, "cells": 127, "mean_from_the_stack_with_no_layer": -0.09}, "r2SCAN": {"vacuum_step_hafnia_less_silica_eV": -1.688, "slab_gap_eV": 3.612, "highest_filled_state_shares": {"O": 0.87, "Si": 0.0, "Hf": 0.09, "Dy": 0.01, "Gd": 0.03}, "lowest_empty_state_shares": {"O": 0.19, "Si": 0.0, "Hf": 0.81, "Dy": 0.0, "Gd": 0.0}, "threshold_shift_V": -0.104, "largest_force_left_eV_per_angstrom": 0.093, "dopants": {"Dy": {"effective_coordination_number": 5.12, "oxygen_bond_angstrom": 2.273, "share_of_its_oxygens_on_Si": 0.46, "share_of_its_oxygens_on_Hf": 0.85}, "Gd": {"effective_coordination_number": 5.03, "oxygen_bond_angstrom": 2.251, "share_of_its_oxygens_on_Si": 0.27, "share_of_its_oxygens_on_Hf": 0.73}}, "Si_O_Si_bridges": 41, "oxygens_on_one_Si": 15, "O_O_bonds": 0}, "structure_from_the_learned_potentials": {"cell_angstrom": [10.5, 10.5, 28.0], "elements": "O Si O O O O O O O O O O O Si Si Si O O Si Si O O O O Si Si O Si Si O Si O Si O O O O Si O Si Si O O O Si O O O O O Si O O O O O O O Si O Si O Si O O Si Si Si Si O O O O Hf O O O Hf O O O Hf O O Hf O O Hf Hf O O Hf O O O O Hf O O O O Hf Hf O Hf O Hf Hf O Hf O O O Hf O O Hf O O Hf O O O Hf Hf O Hf O O O O Hf Hf O O Hf O O O O O Hf O O Dy Gd O O O O O O Dy Gd", "tags": "1001100011101111001100100000111001101100011111010110100111100001110011001211212221112211222111111221212222212112122211212211211122122112211122211111111111", "positions_angstrom": [[7.826, 0.04, 14.91], [8.002, 7.991, 6.194], [7.133, 3.147, 7.565], [7.901, 6.597, 9.687], [0.997, 6.506, 10.618], [8.863, 3.274, 5.658], [6.727, 7.056, 5.808], [1.797, 2.548, 8.644], [0.619, 9.554, 11.852], [0.168, 4.819, 12.382], [2.971, 7.991, 9.91], [3.029, 1.208, 6.73], [0.084, 9.182, 14.465], [6.644, 9.328, 14.72], [10.15, 3.316, 12.089], [1.786, 5.931, 16.198], [7.755, 9.486, 5.533], [6.931, 1.698, 5.308], [4.655, 4.623, 11.492], [4.526, 8.73, 12.555], [6.109, 5.636, 7.94], [7.339, 0.576, 7.669], [0.262, 2.856, 10.653], [2.779, 5.827, 8.546], [5.842, 5.8, 6.353], [6.678, 1.872, 8.436], [9.803, 2.257, 8.113], [6.895, 0.259, 6.11], [4.32, 8.827, 9.638], [2.341, 7.389, 16.688], [0.22, 6.401, 12.038], [10.271, 7.116, 8.326], [10.006, 3.238, 6.795], [1.952, 0.143, 13.843], [4.485, 3.092, 11.149], [5.298, 10.439, 6.112], [5.948, 5.334, 10.658], [7.828, 1.748, 11.404], [10.113, 4.796, 7.24], [2.876, 5.554, 6.946], [8.895, 7.682, 8.984], [7.222, 1.996, 9.91], [8.528, 3.171, 11.888], [8.977, 0.587, 11.347], [10.081, 10.072, 10.74], [0.09, 2.431, 13.348], [8.03, 8.326, 7.779], [3.38, 5.558, 11.093], [1.516, 6.285, 6.361], [5.338, 7.408, 12.338], [1.372, 9.131, 13.253], [4.183, 9.732, 8.278], [6.654, 1.318, 12.343], [0.881, 2.665, 6.146], [4.234, 6.1, 6.223], [9.32, 8.819, 10.041], [7.474, 8.057, 14.211], [2.971, 8.642, 12.961], [2.519, 6.437, 10.038], [3.01, 3.944, 6.753], [10.464, 6.344, 6.902], [6.355, 4.455, 5.538], [4.367, 0.51, 7.316], [9.189, 6.906, 12.335], [0.419, 0.423, 9.622], [6.31, 6.324, 9.395], [2.219, 2.569, 7.064], [7.271, 3.165, 5.952], [0.417, 2.01, 9.298], [5.516, 7.741, 9.419], [9.401, 7.14, 5.896], [5.075, 1.674, 8.218], [7.219, 7.909, 18.942], [9.126, 10.075, 22.264], [3.556, 2.552, 19.006], [6.151, 6.452, 16.542], [5.626, 8.612, 20.87], [9.173, 2.429, 18.064], [2.126, 0.834, 20.684], [2.127, 3.36, 20.872], [7.377, 0.868, 22.639], [2.157, 8.487, 18.264], [8.78, 10.427, 17.841], [6.778, 4.808, 18.534], [7.375, 7.493, 21.16], [3.874, 6.119, 22.631], [5.389, 9.666, 13.637], [6.402, 1.377, 15.912], [2.126, 10.077, 22.265], [3.877, 8.927, 22.691], [9.124, 0.829, 20.681], [5.67, 6.422, 18.351], [2.713, 2.185, 16.275], [3.005, 2.835, 13.581], [5.55, 1.278, 17.698], [7.402, 2.357, 19.1], [1.965, 1.191, 17.788], [3.876, 0.869, 22.635], [2.126, 8.61, 20.873], [4.068, 7.777, 18.986], [5.627, 6.086, 20.678], [2.421, 4.333, 19.008], [3.876, 2.244, 21.164], [9.126, 3.355, 20.875], [5.626, 4.828, 22.26], [7.373, 3.679, 22.69], [3.875, 7.495, 21.162], [9.581, 7.219, 14.544], [7.375, 8.927, 22.687], [1.549, 1.886, 14.548], [3.303, 10.204, 18.279], [0.377, 3.676, 22.69], [0.923, 9.902, 17.44], [5.627, 10.078, 22.264], [9.128, 8.606, 20.872], [0.373, 6.117, 22.64], [9.081, 8.562, 18.406], [0.685, 2.375, 18.921], [9.13, 6.078, 20.679], [9.662, 10.273, 15.945], [2.12, 6.083, 20.681], [3.877, 3.678, 22.69], [4.189, 4.96, 18.573], [4.27, 3.823, 14.767], [0.376, 7.49, 21.165], [0.364, 6.08, 15.48], [5.569, 3.205, 18.447], [5.144, 4.737, 13.107], [0.377, 8.926, 22.692], [7.376, 6.12, 22.631], [0.914, 7.34, 13.201], [2.126, 4.827, 22.263], [7.375, 2.242, 21.165], [0.367, 7.795, 19.051], [1.482, 5.071, 17.559], [0.376, 2.241, 21.164], [5.626, 3.361, 20.87], [8.296, 5.636, 14.533], [8.042, 2.389, 16.353], [9.315, 4.241, 17.717], [5.629, 0.835, 20.683], [9.126, 4.826, 22.264], [0.374, 0.866, 22.636], [5.961, 9.678, 16.192], [5.424, 9.829, 18.534], [4.586, 1.392, 12.447], [5.616, 3.553, 16.404], [0.195, 1.487, 16.241], [9.214, 8.2, 16.476], [5.222, 1.966, 14.476], [2.93, 5.13, 15.385], [4.548, 9.66, 11.089], [7.065, 6.254, 12.808], [7.685, 4.77, 16.412]]}, "structure_after_r2SCAN": {"cell_angstrom": [10.5, 10.5, 28.0], "elements": "O Si O O O O O O O O O O O Si Si Si O O Si Si O O O O Si Si O Si Si O Si O Si O O O O Si O Si Si O O O Si O O O O O Si O O O O O O O Si O Si O Si O O Si Si Si Si O O O O Hf O O O Hf O O O Hf O O Hf O O Hf Hf O O Hf O O O O Hf O O O O Hf Hf O Hf O Hf Hf O Hf O O O Hf O O Hf O O Hf O O O Hf Hf O Hf O O O O Hf Hf O O Hf O O O O O Hf O O Dy Gd O O O O O O Dy Gd", "tags": "1001100011101111001100100000111001101100011111010110100111100001110011001211212221112211222111111221212222212112122211212211211122122112211122211111111111", "positions_angstrom": [[7.782, -0.043, 14.745], [8.002, 7.991, 6.194], [7.133, 3.147, 7.565], [7.896, 6.601, 9.696], [0.992, 6.455, 10.55], [8.863, 3.274, 5.658], [6.727, 7.056, 5.808], [1.797, 2.548, 8.644], [0.624, 9.543, 11.776], [0.134, 4.807, 12.354], [2.968, 7.975, 9.893], [3.029, 1.208, 6.73], [0.064, 9.163, 14.338], [6.637, 9.223, 14.587], [10.085, 3.321, 12.06], [1.702, 5.899, 15.974], [7.755, 9.486, 5.533], [6.931, 1.698, 5.308], [4.639, 4.574, 11.406], [4.507, 8.667, 12.49], [6.109, 5.636, 7.94], [7.339, 0.576, 7.669], [0.21, 2.868, 10.632], [2.779, 5.827, 8.546], [5.842, 5.8, 6.353], [6.678, 1.872, 8.436], [9.803, 2.257, 8.113], [6.895, 0.259, 6.11], [4.318, 8.804, 9.606], [2.247, 7.384, 16.4], [0.213, 6.373, 11.956], [10.271, 7.116, 8.326], [10.006, 3.238, 6.795], [1.956, 0.12, 13.746], [4.458, 3.062, 10.987], [5.298, 10.439, 6.112], [5.935, 5.293, 10.594], [7.787, 1.735, 11.404], [10.113, 4.796, 7.24], [2.876, 5.554, 6.946], [8.895, 7.682, 8.984], [7.218, 2.006, 9.906], [8.46, 3.176, 11.885], [8.961, 0.598, 11.334], [10.062, 10.086, 10.709], [0.004, 2.403, 13.302], [8.03, 8.326, 7.779], [3.367, 5.535, 11.078], [1.516, 6.285, 6.361], [5.299, 7.342, 12.237], [1.367, 9.099, 13.168], [4.183, 9.732, 8.278], [6.596, 1.274, 12.311], [0.881, 2.665, 6.146], [4.234, 6.1, 6.223], [9.297, 8.843, 10.013], [7.478, 7.993, 14.024], [2.958, 8.603, 12.899], [2.521, 6.421, 10.022], [3.01, 3.944, 6.753], [10.464, 6.344, 6.902], [6.355, 4.455, 5.538], [4.367, 0.51, 7.316], [9.188, 6.908, 12.191], [0.418, 0.435, 9.608], [6.313, 6.323, 9.376], [2.219, 2.569, 7.064], [7.271, 3.165, 5.952], [0.409, 2.019, 9.288], [5.52, 7.734, 9.391], [9.401, 7.14, 5.896], [5.075, 1.674, 8.218], [7.163, 7.806, 18.663], [9.056, 9.977, 21.957], [3.494, 2.457, 18.743], [6.058, 6.348, 16.241], [5.555, 8.513, 20.564], [9.119, 2.323, 17.833], [2.056, 0.736, 20.377], [2.056, 3.261, 20.566], [7.306, 0.77, 22.333], [2.085, 8.425, 18.006], [8.723, 10.373, 17.637], [6.704, 4.745, 18.269], [7.305, 7.395, 20.854], [3.804, 6.021, 22.325], [5.373, 9.586, 13.561], [6.338, 1.294, 15.672], [2.056, 9.978, 21.959], [3.807, 8.829, 22.385], [9.054, 0.73, 20.374], [5.598, 6.341, 18.048], [2.666, 2.217, 16.109], [2.913, 2.835, 13.394], [5.492, 1.207, 17.445], [7.328, 2.286, 18.82], [1.924, 1.127, 17.575], [3.806, 0.771, 22.329], [2.056, 8.511, 20.566], [3.976, 7.672, 18.706], [5.556, 5.987, 20.372], [2.374, 4.264, 18.735], [3.806, 2.146, 20.858], [9.056, 3.256, 20.569], [5.556, 4.73, 21.954], [7.303, 3.58, 22.384], [3.804, 7.397, 20.856], [9.533, 7.198, 14.376], [7.305, 8.829, 22.38], [1.518, 1.867, 14.404], [3.245, 10.121, 18.001], [0.307, 3.578, 22.384], [0.844, 9.854, 17.248], [5.557, 9.979, 21.957], [9.057, 8.508, 20.566], [0.303, 6.019, 22.334], [9.018, 8.51, 18.187], [0.614, 2.278, 18.683], [9.059, 5.98, 20.373], [9.619, 10.244, 15.77], [2.05, 5.985, 20.375], [3.806, 3.58, 22.383], [4.13, 4.865, 18.276], [4.189, 3.755, 14.616], [0.305, 7.391, 20.859], [0.262, 6.001, 15.294], [5.511, 3.13, 18.188], [5.138, 4.648, 13.008], [0.306, 8.827, 22.385], [7.305, 6.022, 22.325], [0.906, 7.319, 13.107], [2.055, 4.729, 21.957], [7.304, 2.143, 20.859], [0.301, 7.722, 18.779], [1.41, 5.098, 17.374], [0.306, 2.143, 20.858], [5.556, 3.263, 20.563], [8.286, 5.6, 14.308], [7.999, 2.268, 16.117], [9.272, 4.126, 17.498], [5.558, 0.737, 20.377], [9.056, 4.728, 21.957], [0.304, 0.768, 22.329], [5.966, 9.556, 16.065], [5.358, 9.759, 18.282], [4.469, 1.333, 12.265], [5.592, 3.46, 16.166], [0.172, 1.434, 16.074], [9.16, 8.172, 16.267], [5.046, 1.865, 14.335], [2.854, 5.083, 15.195], [4.545, 9.628, 11.046], [7.065, 6.206, 12.629], [7.663, 4.65, 16.145]]}, "notes_on_the_results": {"known_limit": "Where our DFT code holds a lanthanide's 4f shell in the core, it uses pslibrary's PAW files with an added f projector. That projector was set by agreement with VASP, so a repeat in VASP isn't wholly independent. "}, "run_times": ["melt and quench of 2 cells with the learned potential PET-MAD, 64 runs (154 atoms): 1,922 to 4,210 s each on 4 vCPUs (AMD EPYC, Intel Xeon).", "r²SCAN relaxation in VASP, 128 runs (154 atoms): 624 to 10,352 s each on 16 vCPUs (AMD EPYC, Intel Xeon).", "HSE06 single point in VASP, 4 runs (154 atoms): 999 to 1,909 s each on 16 vCPUs (AMD EPYC, Intel Xeon)."]}